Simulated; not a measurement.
{"formula": "CoP2", "space_group": "P2_1/c", "property": "point defect", "of": {"defect": "Ge on P's site", "site": ["P", "4e", 0.3424, 0.6262, 0.1327]}, "method": {"name": "r²SCAN supercell at one k-point, searched from several starting structures in PBEsol, corrected for its size, and set against HSE06's band edges", "program": "VASP 6.6.1, with our DFT code for the band edges and the permittivity, and pydefect 0.10.1 for the correction", "known_error": "Twenty-four acceptors' levels were 0.26 eV from measured ones on average, and mostly too deep; formation energies were 0.5 eV off for Schottky and Frenkel pairs, nearly all in halides, and a like calculation of neutral oxygen vacancies was 0.8 eV off."}, "notes": ["Charges from +1 to −1 were calculated, in a supercell of 72 atoms whose images lie 10.2 Å apart. There, at one mean-value k-point, away from Γ, VASP relaxed nine defect structures with PBEsol, and then, with r²SCAN, the best at each charge that the defect held. A relaxation stops, often at its first step in the second functional, once it is predicted to gain under 4 meV more in the first or 8 meV in the second, and that gain is counted. One that runs out of steps may have up to 50 meV left. The size correction (after Kumagai and Oba) uses a static permittivity of 27 to 34 by axis. Of two sites it is on the one that is lowest at a charge of −1, by 0.17 eV in PBEsol. Its other charges were started only there, and on another site its levels may differ.", "Aligned by the mean electrostatic potential, HSE06's valence-band top lies 0.35 eV below r²SCAN's, and its conduction-band bottom 0.12 eV below r²SCAN's, whose gap is 0.54 eV with the supercell's settings. Unless it is said below, a deep level stays put while those edges move, so its depth changes by that edge's shift.", "This method can miss carriers that trap themselves on low-spin Co in its oxides, so it may miss one on Co here, and a shallow level may in truth be deep.", "Only the nearest neighbours are listed, so longer bonds may be left out. HSE06 may make the gap of a non-magnetic compound of Co far too wide, as it does pyrite's by over 1 eV, so levels may lie nearer one edge or both than is given. The edges' error also passes into the formation energies of charged states, and of those with a shallow or localised carrier."], "caution": "The crystal's structure or ground state is in some doubt; see the notes after the results.", "structure": {"cell": {"a": 5.519, "b": 5.523, "c": 5.586, "beta": 114.34}, "sites": [["Co", "4e", 0.2279, 0.0019, 0.2123], ["P", "4e", 0.1607, 0.1279, 0.8187], ["P", "4e", 0.3424, 0.6262, 0.1327]], "relaxed_in": "r²SCAN", "starting_structure": "a measured one from the Crystallography Open Database"}, "values": {"host_band_gap_eV": 0.77, "stable_charges": [0, -1], "transition_levels": [{"charges": "0/-1", "above_valence_band_eV": 0.01, "below_conduction_band_eV": 0.76, "kind": "shallow acceptor"}], "formation_energy_with_fermi_level_at_valence_band_top_eV": {"0": 1.09, "-1": 1.1}, "formation_energy_with_fermi_level_in_mid_gap_eV": 0.71, "growth_for_these_energies": {"favours_the_defect": "most", "chemical_potentials_from_elements_at_0_K_eV": {"Ge": 0.0, "P": -0.54}, "in_equilibrium_with": ["elemental Ge", "solid Co₂GeP from Alexandria"]}}, "ground_state": {"method": "r²SCAN", "program": "our DFT code", "energy_above_hull_meV_per_atom": 0, "magnetic_order": "none"}, "notes_on_the_results": {"notes": ["The level (0/−1) is shallow: no deeper state of its hole was found by a search that began in PBEsol, and a hydrogen-like model with a calculated band mass of 0.56 free-electron masses binds it by under 0.01 eV.", "At a charge of −1, it has 1 P at 2.31 Å and 3 Co at 2.32 to 2.38 Å, where P had 1 P at 2.22 Å and 3 Co at 2.27 Å.", "The remaining notes are on the crystal's structure and ground state.", "Learned potentials relaxed some other structures of this formula and put them higher, and DFT didn't calculate them, so one may still be lower.", "At its size, the gap in r²SCAN is typically 20 to 40% too narrow, by our tests, and can be under half the real one."]}, "run_times": {"this_property": ["Our DFT code, r²SCAN single point (12 atoms, 60 k-points): 7 s on 4 vCPUs (AMD EPYC).", "Our DFT code, HSE06 single point with band energies (12 atoms, 90 k-points, bands at 9 k-points): 2.9 min on 16 vCPUs (AMD EPYC).", "Our DFT code, r²SCAN single point with band energies (12 atoms, 144 k-points, bands at 4 k-points): 14 s on 4 vCPUs (AMD EPYC).", "Our DFT code, r²SCAN DFPT Γ-point phonons, permittivity and Born charges with their ground state (12 atoms, 252 k-points, further k-points of its own for the field's response): 74 s on 16 vCPUs (AMD EPYC).", "pydefect, finite-size charge corrections, 8 runs: 2 s each on 4 vCPUs (AMD EPYC), summing to 16 s.", "Its runs, timed or not, include those on the perfect crystal, and any on an element, but not those behind its hull of competing phases."]}}